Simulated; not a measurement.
{"formula": "Zn3TeSe2", "space_group": "Cc", "property": "point defect", "of": {"defect": "interstitial H"}, "method": {"name": "DD-RSH-CAM supercell at one k-point, with the atoms held where r²SCAN+rVV10 left them after a search in PBEsol, and corrected for its size", "program": "VASP 6.6.1, with our DFT code for the band gap and the permittivities, and pydefect 0.10.1 for the correction", "known_error": "Hydrogen's levels were 0.13 eV from measured ones on average in eight semiconductors."}, "notes": ["Charges from +1 to −1 were calculated, in a supercell of 48 atoms whose images lie 10.8 Å apart. There, at one mean-value k-point, away from Γ, VASP relaxed 13 defect structures with PBEsol, and then, with r²SCAN+rVV10, the best at each charge that the defect held. A relaxation stops, often at its first step in the second functional, once it is predicted to gain under 4 meV more in the first or 8 meV in the second, and that gain is counted. One that runs out of steps may have up to 50 meV left. The size correction (after Kumagai and Oba) uses a static permittivity of 9.8.", "VASP then ran DD-RSH-CAM on four of the defect's structures and on the perfect cell, with the atoms held. Those are the states that were stable in r²SCAN or might become so, and the hybrid hasn't tested any other charge. The valence-band top is the perfect cell's highest level, moved by r²SCAN's step from its k-point to the true top, and the gap of 2.8 eV is DD-RSH-CAM's by our DFT code. These values leave out spin–orbit coupling, which narrows the ground state's gap by 0.16 eV. DD-RSH-CAM's share of exact exchange falls from 100% at short range to 14% at long range, which is the inverse of the crystal's electronic permittivity, and is half way between at 0.4 Å.", "Only its likeliest places were calculated, so a lower one may have been missed. Only the nearest neighbours are listed, so longer bonds may be left out.", "The remaining notes are on the crystal's structure and ground state.", "The gap in r²SCAN+rVV10 is typically 20 to 30% too narrow, by our tests.", "With spin–orbit coupling a gap in r²SCAN+rVV10 is usually too narrow, so it needn't be nearer the real one than the gap without."], "values": {"host_band_gap_eV": 2.81, "stable_charges": [1, -1], "transition_levels": [{"charges": "+1/-1", "above_valence_band_eV": 1.62, "below_conduction_band_eV": 1.19}]}, "structure": {"cell": {"a": 7.088, "b": 12.278, "c": 7.086, "beta": 109.43}, "sites": [["Zn", "4a", 0, 0.0824, 0], ["Zn", "4a", 0.0215, 0.2409, 0.5016], ["Zn", "4a", 0.0264, 0.4066, 0.0202], ["Te", "4a", 0.3911, 0.0853, 0.1315], ["Se", "4a", 0.39, 0.2541, 0.6326], ["Se", "4a", 0.3912, 0.4172, 0.1319]], "relaxed_in": "r²SCAN+rVV10", "starting_structure": "a calculated one from the Alexandria database"}, "ground_state": {"method": "r²SCAN+rVV10", "program": "our DFT code", "energy_above_hull_meV_per_atom": 14, "magnetic_order": "none"}, "notes_on_the_results": {"notes": ["As the Fermi level rises through the gap, the defect's charge goes from +1 to −1. (+1/−1) lies 1.62 eV above the valence-band top and 1.19 eV below the conduction-band bottom. It takes more than one electron at once (negative U), and there the charge 0 lies 0.54 eV higher.", "Counting from the valence-band top, the study from r²SCAN+rVV10's energies, in HSE06's gap of 2.3 eV, has (+1/−1) at 1.25 eV. That puts (+1/−1) 1.02 eV below HSE06's conduction-band bottom.", "At a charge of +1, it has 1 Se at 1.49 Å, and one Zn atom has moved 0.8 Å away from it. At a charge of −1, it has 2 Zn at 1.67 to 1.77 Å."]}, "run_times": {"this_property": ["Our DFT code, r²SCAN DFPT permittivity and Born charges with their ground state (12 atoms, 60 k-points, 6×6×6 k-mesh for the density and further k-points of its own for the field's response): 2.1 min on 16 vCPUs (AMD EPYC).", "Our DFT code, RPA@r²SCAN dielectric matrix at one q-point with its ground state (12 atoms, 3 k-points, 1,213 empty bands, 150 eV screening cutoff): 32 s on 16 vCPUs (AMD EPYC).", "Our DFT code, DD-RSH-CAM single point (12 atoms, 36 k-points): 2.2 min on 16 vCPUs (AMD EPYC).", "Our DFT code, r²SCAN single point (12 atoms, 36 k-points): 19 s on 4 vCPUs (Intel Xeon Platinum 8259CL).", "Our DFT code, r²SCAN single point (12 atoms, 135 k-points): 13 s on 16 vCPUs (Intel Xeon).", "Our DFT code, r²SCAN single point with band energies (12 atoms, 36 k-points, bands at 64 k-points): 9 s on 16 vCPUs (AMD EPYC).", "Our DFT code, r²SCAN single point with band energies, 2 runs (12 atoms): 10 s (36 k-points, bands at 5 k-points) and 36 s (4×4×4 k-mesh, bands at 4 k-points) on 4 vCPUs.", "Our DFT code, HSE06 single point (12 atoms, 36 k-points): 76 s on 16 vCPUs (AMD EPYC).", "Our DFT code, r²SCAN DFPT Γ-point phonons, permittivity and Born charges with their ground state (12 atoms, 60 k-points, 6×6×6 k-mesh for the density and further k-points of its own for the field's response): 10 s on one H100 GPU.", "pydefect, finite-size charge corrections, 19 runs: 2 to 3 s each on 4 vCPUs (AMD EPYC), summing to 46 s.", "Its runs, timed or not, include those on the perfect crystal, and the semilocal search for the defect's structures."]}}